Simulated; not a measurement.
{"formula": "Ba3Au4Zn2", "space_group": "C2/m", "property": "plasma frequency and Fermi velocity", "method": {"name": "r²SCAN", "program": "The DFT code and BoltzTraP2 26.3.1", "known_error": "In our tests on 28 metals, its plasma frequencies missed the measured ones by 13% in the median and were mostly too high, most of all in the magnets Fe and FeSn, at 1.7 and 2.6 times the measured."}, "notes": ["BoltzTraP2 interpolated the bands from 4942 irreducible k-points. The sums over the Fermi surface are at 300 K, without spin–orbit coupling. The plasma frequency is Drude's, unscreened. All electrons are taken to have one mean free path λ, which isn't calculated. Correlations that make electrons heavier are left out."], "structure": {"cell": {"a": 12.097, "b": 4.646, "c": 9.305, "beta": 105.1}, "sites": [["Ba", "2a", 0, 0, 0], ["Ba", "4i", 0.3375, 0, 0.3277], ["Au", "4i", 0.0641, 0, 0.3854], ["Au", "4i", 0.2866, 0, 0.9322], ["Zn", "4i", 0.385, 0, 0.7135]], "relaxed_in": "r²SCAN", "starting_structure": "a calculated one from the Alexandria database"}, "values": {"plasma_frequency_eV": 3.92, "rms_fermi_velocity_1e5_m_per_s": 4.81, "resistivity_times_mean_free_path_1e-16_ohm_m2": 17.7, "lowest_plasma_frequency_eV": 3.36, "highest_plasma_frequency_eV": 4.25, "resistivity_times_mean_free_path_along_best_axis_1e-16_ohm_m2": 16.0, "resistivity_times_mean_free_path_along_worst_axis_1e-16_ohm_m2": 21.0}, "ground_state": {"method": "r²SCAN", "program": "dft", "energy_above_hull_meV_per_atom": 0, "magnetic_order": "none"}, "notes_on_the_results": {"notes": ["The plasma frequency is 4.25 eV along b, 4.10 at 20° from [10−1] and 3.36 at 4° from [101], with a root mean square of 3.92. On their own k-mesh, these sums have 0.71 states per eV and atom at the Fermi level.", "The resistivity times λ is 16.0 × 10⁻¹⁶ Ω m² along b, 16.8 at 15° from [10−1] and 21.0 along [101], with a harmonic mean of 17.7."]}, "run_times": {"this_property": ["r²SCAN single point with band energies, 13 runs (9 atoms, 200 k-points): from 15 s (bands at 86 k-points) to 45 s (bands at 1,236 k-points) on 16 vCPUs (AMD EPYC), summing to 6.4 min.", "BoltzTraP2, band interpolation and Boltzmann transport, 4 runs (9 atoms, 6 bands): from 4 s (86 irreducible k-points) to 14 s (1,691 irreducible k-points) on 4 vCPUs (Intel Xeon), summing to 30 s.", "BoltzTraP2, band interpolation and Boltzmann transport (9 atoms, 6 bands, 4,942 irreducible k-points): 56 s on 32 vCPUs (Intel Xeon).", "Together these used 2.2 vCPU-hours."]}}